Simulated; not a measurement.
{"formula": "C11H18N2Sn", "space_group": "P-1", "property": "relaxed structure and formation energy", "method": {"name": "r²SCAN+rVV10", "program": "dft", "known_error": "On molecular and organic crystals with hydrogen in our tests, none with a Hubbard U, it put 14 formation energies 0.1 eV per atom below their measured enthalpies, and made volumes 5% too small, on average. Its competing phases and elements may have used any of our builds. Put on one zero, their energies agreed within 0.13 meV per atom in nine of ten, but about one magnetic run in fifty ended in another state."}, "notes": ["The values with spin–orbit coupling rest on a further run, with no atom moved. All the others leave it out.", "The hull is built from a list of measured and predicted phases of these elements, in the same method. Most of those were relaxed by a learned potential and then loosely by DFT, which in a few left the potential's cell as it was.", "The formation energy leaves out zero-point energy, which matters with so much hydrogen.", "The cohesive energy is relative to free atoms, and not to free molecules.", "An organic compound can lie far above the hull and still keep, since its bonds change only over high barriers.", "The groups are judged by their atoms' distances, and leave out bonds to metals.", "A label such as N1 counts that element's sites, in the structure's order.", "Our list of phases has no other structure of this formula, so none was compared.", "In a crystal of molecules, the gap in r²SCAN+rVV10 was typically 35 to 45% narrower than by G₀W₀ in our tests."], "values": {"formation_energy_eV_per_atom": -0.067, "energy_above_hull_meV_per_atom": 145, "cohesive_energy_eV_per_atom": 4.44, "band_gap_eV": 3.19, "gap_is_direct": true, "least_direct_gap_eV": 3.19, "density_g_per_cm3": 1.75, "volume_Å3_per_atom": 8.79, "magnetic_order": "none", "formation_energy_with_spin_orbit_eV_per_atom": -0.067, "band_gap_with_spin_orbit_eV": 3.19, "least_direct_gap_with_spin_orbit_eV": 3.19, "covalent_groups_of_non_metals_per_formula_unit": {"C9H12N2": 1, "CH3": 2}, "dimensions_of_bonding": 0, "is_polar": false, "nearest_neighbours_Å": {"H–C": 1.08, "N–C": 1.36, "C–C": 1.39, "N–Sn": 2.06}, "neighbours": {"N1": "1 C at 1.36 Å and 2 Sn at 2.06 and 2.15 Å", "N2": "3 C (1 at 1.46, 1 at 1.47 and 1 at 1.48 Å) and 1 Sn at 2.47 Å", "H1, H2, H3, H4, H5, H6, H7, H8, H9, H10, H11, H12, H13, H14, H15, H16, H17 and H18": "1 C at 1.08 to 1.10 Å", "Sn": "3 N (1 at 2.06, 1 at 2.15 and 1 at 2.47 Å) and 2 C at 2.15 Å", "C1 and C6": "3 H at 1.09 Å and 1 Sn at 2.15 Å", "C2, C5, C8 and C11": "1 H at 1.08 to 1.09 Å and 2 C at 1.39 to 1.42 Å (C–C–C 118 to 123°)", "C3 and C9": "3 H at 1.09 to 1.10 Å and 1 N at 1.46 to 1.47 Å", "C4": "1 N at 1.36 Å and 2 C at 1.42 and 1.43 Å", "C7": "3 C (1 at 1.39, 1 at 1.43 and 1 at 1.50 Å)", "C10": "2 H at 1.10 Å (107° apart), 1 N at 1.48 Å and 1 C at 1.50 Å (N–C–C 115°)"}, "shortest_distances_of_other_pairs_Å": {"Sn–Sn": 3.25}, "lowest_mixture_of_other_formulas": [{"formula": "CH4", "space_group": "I-43m", "share_of_atoms": 0.469, "formation_energy_eV_per_atom": -0.258, "structure_is_from": "the Materials Project"}, {"formula": "NH3", "space_group": "P2_13", "share_of_atoms": 0.25, "formation_energy_eV_per_atom": -0.365, "structure_is_from": "the Materials Project"}, {"formula": "C", "share_of_atoms": 0.25}, {"formula": "Sn", "share_of_atoms": 0.031}], "energy_above_that_mixture_meV_per_atom": 145}, "structure": {"cell": {"a": 7.431, "b": 8.918, "c": 8.959, "alpha": 105.14, "beta": 90.98, "gamma": 100.27}, "sites": [["N", "2i", 0.0928, 0.3871, 0.435], ["N", "2i", 0.2513, 0.29, 0.7057], ["H", "2i", 0.0341, 0.2441, 0.1349], ["H", "2i", 0.0463, 0.1373, 0.7816], ["H", "2i", 0.0796, 0.623, 0.0947], ["H", "2i", 0.0479, 0.1039, 0.5782], ["H", "2i", 0.1986, 0.735, 0.2729], ["H", "2i", 0.1779, 0.0329, -0.0146], ["H", "2i", 0.2388, 0.5417, 0.1859], ["H", "2i", 0.2165, 0.0424, 0.6801], ["H", "2i", 0.2469, 0.3589, 0.9485], ["H", "2i", 0.2674, 0.7835, 0.7721], ["H", "2i", 0.2843, 0.6853, 0.9189], ["H", "2i", 0.4246, 0.6547, 0.7591], ["H", "2i", 0.407, 0.9259, 0.1125], ["H", "2i", 0.4251, 0.2559, 0.8793], ["H", "2i", 0.4396, 0.4548, 0.8719], ["H", "2i", 0.4571, 0.4089, 0.6012], ["H", "2i", 0.4931, 0.0448, 0.3937], ["H", "2i", 0.4943, 0.2231, 0.6156], ["Sn", "2i", 0.0731, 0.4874, 0.6677], ["C", "2i", 0.1354, 0.6161, 0.2056], ["C", "2i", 0.1354, 0.2016, 0.1937], ["C", "2i", 0.1341, 0.1343, 0.6852], ["C", "2i", 0.1773, 0.2704, 0.3554], ["C", "2i", 0.216, 0.0808, 0.1085], ["C", "2i", 0.2891, 0.6737, 0.7948], ["C", "2i", 0.3135, 0.2099, 0.4242], ["C", "2i", 0.3428, 0.0194, 0.1793], ["C", "2i", 0.3461, 0.3429, 0.8602], ["C", "2i", 0.389, 0.2856, 0.5877], ["C", "2i", 0.3889, 0.0859, 0.3366]], "relaxed_in": "r²SCAN+rVV10", "before_relaxation": {"source": "a measured one from the Crystallography Open Database", "space_group": "P-1", "cell": {"a": 7.686, "b": 8.895, "c": 9.067, "alpha": 105.14, "beta": 91.34, "gamma": 99.66}, "sites": [["N", "2i", 0.0929, 0.3896, 0.437], ["N", "2i", 0.2545, 0.2935, 0.7031], ["H", "2i", 0.0528, 0.2395, 0.149], ["H", "2i", 0.064, 0.1373, 0.758], ["H", "2i", 0.0675, 0.6331, 0.1215], ["H", "2i", 0.0869, 0.0995, 0.5815], ["H", "2i", 0.1841, 0.7164, 0.2744], ["H", "2i", 0.1845, 0.0396, 0.0111], ["H", "2i", 0.2073, 0.5475, 0.1787], ["H", "2i", 0.2248, 0.0615, 0.6904], ["H", "2i", 0.2593, 0.3531, 0.9323], ["H", "2i", 0.2636, 0.7722, 0.7635], ["H", "2i", 0.2669, 0.6895, 0.8962], ["H", "2i", 0.389, 0.6496, 0.7605], ["H", "2i", 0.3923, 0.94, 0.1293], ["H", "2i", 0.4161, 0.2688, 0.8686], ["H", "2i", 0.4198, 0.4459, 0.8699], ["H", "2i", 0.4425, 0.4009, 0.5955], ["H", "2i", 0.4742, 0.0546, 0.3866], ["H", "2i", 0.4788, 0.2375, 0.6111], ["Sn", "2i", 0.0716, 0.4883, 0.6645], ["C", "2i", 0.1237, 0.6166, 0.2102], ["C", "2i", 0.1368, 0.2025, 0.199], ["C", "2i", 0.1483, 0.134, 0.6813], ["C", "2i", 0.1782, 0.2721, 0.3579], ["C", "2i", 0.2161, 0.0818, 0.1152], ["C", "2i", 0.2758, 0.6758, 0.7882], ["C", "2i", 0.3139, 0.2159, 0.4255], ["C", "2i", 0.3413, 0.0231, 0.1845], ["C", "2i", 0.3453, 0.3447, 0.8567], ["C", "2i", 0.3874, 0.2923, 0.5874], ["C", "2i", 0.3888, 0.0923, 0.339]]}}, "measured": ["Measured at 150 K: a = 7.686 Å, b = 8.895 Å, c = 9.067 Å, α = 105.14°, β = 91.34° and γ = 99.66° (Inorganic Chemistry, 2011; COD 4326353). The relaxed volume is 4.4% smaller. In the measured cell, the relaxed fractional coordinates put every atom but H within 0.13 Å of its measured place, and every H within 0.31 Å. A measured place of H is often rough, above all where it was found with X-rays, which hardly see H and put it too near the atom that it is bonded to."], "notes_on_the_results": {"notes": ["DFT reaches this structure both by itself and after a learned potential has taken the relaxation's first steps. No distortion of lower symmetry was looked for, except any that an order of spins or orbitals brings, so the crystal may be unstable against one.", "Through its 3 N, Sn shares an edge with 1 Sn. That count leaves out C.", "The strongest bonds, judged by their lengths, form separate Sn₂C₂₂N₄H₃₆ groups, and the shortest contact between those is H–H at 2.01 Å. Between atoms other than H it is C–C at 3.36 Å.", "The formation energy is relative to N₂ molecules, H₂ molecules, grey Sn and graphite.", "No moments survive from a start with parallel spins.", "The band gap is direct, at the zone-boundary point k = (0.5, −0.5, 0.5). Here k is in the reciprocal axes of the conventional cell."]}, "run_times": {"relaxation_and_ground_state": ["The learned potential PET-MAD, first guess at the structure, which DFT may not use (64 atoms): 47 s on 4 vCPUs (AMD EPYC).", "r²SCAN+rVV10 single point, 3 runs (64 atoms): from 6 s (12 k-points) to 12 s (18 k-points, spin-polarised) on 16 vCPUs (AMD EPYC), summing to 29 s.", "r²SCAN+rVV10 relaxation, 3 runs (64 atoms): from 19 s (18 k-points, 13 steps) to 69 s (12 k-points, 10 steps) on 16 vCPUs, summing to 2.3 min.", "r²SCAN+rVV10 single point with band energies, 2 runs (64 atoms, 18 k-points): 8 s (bands at 31 k-points) and 12 s (bands at 77 k-points) on 16 vCPUs (AMD EPYC).", "r²SCAN+rVV10+SOC single point with band energies (64 atoms, 12 k-points, bands at 14 k-points): 13 s on 16 vCPUs (AMD EPYC).", "Together these used 56 vCPU-minutes."]}}